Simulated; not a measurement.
{"formula": "Co2Pt", "space_group": "Cmcm", "property": "electric field gradients and quadrupole couplings", "method": {"name": "r²SCAN", "program": "dft", "known_error": "These runs use the DFT code's usual PAW data, as the ground state did."}, "notes": ["The gradients are for atoms at rest. Vzz is the tensor's principal value of largest size. A coupling is the size of eQVzz/h, for the isotope's tabulated quadrupole moment Q (Stone, IAEA, INDC(NDS)-0833, 2021).", "Spin–orbit coupling is left out, which can move the gradients at and beside Pt. In our tests it moved some heavy elements' by next to nothing, and Bi's in Bi₂Se₃ by over half.", "We haven't compared a gradient at Pt with measurement, so the known error doesn't cover it.", "The gradients are those of the magnetic state, whose order, uneven filling of the orbitals or slight distortion can give a site a gradient or an asymmetry that the structure's symmetry forbids. Where it makes a site's atoms differ, the largest is given. An NQR line leaves out the hyperfine field of that order, which would split it.", "The remaining notes are on the crystal's structure and ground state.", "r²SCAN puts the magnetic metals Cr, Fe and Co too low in energy beside many of their compounds, so one that has been made can seem unstable, most of all where that element is among its competing phases.", "r²SCAN can give a metal moments that are too large, or that the real one lacks, and can choose the wrong order."], "caution": "Some of these results are doubtful; see the notes after them.", "values": {"sites": {"Co": {"Vzz_1e21_V_per_m2": -1.13, "asymmetry": 0.6, "isotope": "59Co", "quadrupole_coupling_size_MHz": 11.5, "highest_NQR_line_MHz": 2.36}, "Pt": {"Vzz_1e21_V_per_m2": 4.1, "asymmetry": 0.5, "Vzz_axis": "along b"}}}, "structure": {"cell": {"a": 7.995, "b": 4.482, "c": 4.162}, "sites": [["Co", "8g", 0.1761, 0.1665, 0.25], ["Pt", "4c", 0, 0.6843, 0.25]], "relaxed_in": "r²SCAN", "starting_structure": "a calculated one from the Alexandria database"}, "ground_state": {"method": "r²SCAN", "program": "dft", "energy_above_hull_meV_per_atom": 40, "magnetic_order": "ferromagnetic"}, "notes_on_the_results": {"notes": ["By Löwdin's projections in the DFT code, Pt's d orbitals hold 9.04 electrons, and dxy + dx²−y² − (dxz + dyz)/2 − dz² is −0.02, with z along the axis of Vzz. These counts move charge from anions to cations, so they compare only between sites with like neighbours, and to about 0.03 electron. A positive imbalance makes Vzz more positive, but uneven p orbitals, which aren't counted, often outweigh it.", "The gradient at Pt is what is left of large parts that cancel.", "At Co, a coarser mesh of k-points may change the gradient by up to a quarter, or by 0.04 × 10²¹ V/m² where it is small."]}, "run_times": {"this_property": ["r²SCAN single point with electric field gradients (6 atoms, 5,184 k-points, spin-polarised): 55 s on 16 vCPUs (Intel Xeon).", "r²SCAN single point with electric field gradients on a coarser k-mesh as a check (6 atoms, 2,548 k-points, spin-polarised): 3.9 min on 4 vCPUs (Intel Xeon).", "r²SCAN single point (6 atoms, 1,152 k-points, spin-polarised): 82 s on 4 vCPUs (AMD EPYC).", "Together these used 36 vCPU-minutes."]}}